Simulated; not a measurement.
{"series": "Capture at the (+3/+2) level of Se on an anion's site, in several hosts", "what_changes": "the host", "about": "These values are gathered from the members' own records, and the series may have further members that aren't given here. A pair of members is compared in the methods that have both. The methods disagree on it if two put it in opposite orders, each by more than any stated margin, and it's otherwise too close to tell if one is within that margin. Signs are counted likewise. A percentage is null where the mean size is within the margin. Agreement between methods doesn't show that they're right.", "quantities": [{"quantity": "the level above the valence band, in eV", "methods_and_checks": ["DFT, in supercells of 120 to 224 sites, with the screened hybrid HSE06, r²SCAN with 1/ε∞ of exact exchange (DD-r²SCAN), the middle-range hybrid HISS and plain r²SCAN. Each has its own band edges and its own curves, along the line between the two charges' minima. A small v is a vacancy. HSE06's levels passed their lab check, missing 55 measured ones, mostly in Si, Ge and GaN, by 0.13 eV on average (10% of the gap), while HISS's and r²SCAN's failed it. HSE06's differences within a host missed by 0.14 eV, nearly their own mean size, its only three in oxides were about 0.4 eV too shallow, and no gate oxide or silicon nitride was checked."], "members": [{"member": "Se_O in β-Ga₂O₃", "note": "It lies on site 1 of O's 3 kinds (3 Ga at a mean 1.91 Å in the crystal). +3 is never the stable charge.", "HSE06": 0.78, "DD-r²SCAN": 1.39, "HISS": 1.26, "r²SCAN": 0.05}, {"member": "Se_O in monoclinic ZrO₂", "note": "It lies on site 2 of O's 2 kinds (3 Zr at a mean 2.09 Å in the crystal). +3 is never the stable charge. Its own record has further notes. In Se_O(+3), Se has left its site. In Se_O(+2), Se has left its site.", "HSE06": 1.38, "DD-r²SCAN": 1.71, "HISS": 1.8, "r²SCAN": 0.71}, {"member": "Se_O in monoclinic HfO₂", "note": "It lies on site 2 of O's 2 kinds (3 Hf at a mean 2.08 Å in the crystal). +3 is never the stable charge. Its own record has further notes. In Se_O(+3), Se has left its site. In Se_O(+2), Se has left its site.", "HSE06": 1.24, "DD-r²SCAN": 1.64, "HISS": 1.67, "r²SCAN": 0.57}], "agreement": {"margin": 0.03, "all methods": {"on_each_member's_sign": {"agree": 3, "disagree": 0}, "on_each_pair's_order": {"agree": 3, "disagree": 0}}, "DD-r²SCAN against HSE06": {"on_each_member's_sign": {"agree": 3, "disagree": 0}, "on_each_pair's_order": {"agree": 3, "disagree": 0}, "mean_difference": 0.447, "mean_absolute_difference_as_percent_of_the_mean_size": 39.4, "mean_absolute_difference_in_changes_between_members_as_percent_of_their_mean_size": 46.7}, "HISS against HSE06": {"on_each_member's_sign": {"agree": 3, "disagree": 0}, "on_each_pair's_order": {"agree": 3, "disagree": 0}, "mean_difference": 0.443, "mean_absolute_difference_as_percent_of_the_mean_size": 39.1, "mean_absolute_difference_in_changes_between_members_as_percent_of_their_mean_size": 10.0}, "r²SCAN against HSE06": {"on_each_member's_sign": {"agree": 3, "disagree": 0}, "on_each_pair's_order": {"agree": 3, "disagree": 0}, "mean_difference": -0.69, "mean_absolute_difference_as_percent_of_the_mean_size": 60.9, "mean_absolute_difference_in_changes_between_members_as_percent_of_their_mean_size": 10.0}}}, {"quantity": "the mean of the two charges' relaxation energies, in eV", "methods_and_checks": ["DFT, in supercells of 120 to 224 sites, with the screened hybrid HSE06, r²SCAN with 1/ε∞ of exact exchange (DD-r²SCAN), the middle-range hybrid HISS and plain r²SCAN. Each has its own band edges and its own curves, along the line between the two charges' minima. A small v is a vacancy. These missed their lab check: 20 in HSE06, mostly in GaN, were too large by 0.17 eV on average (53% of their mean), as an offset and not a factor, though changes within a host were good to 28%."], "members": [{"member": "Se_O in β-Ga₂O₃", "note": "It lies on site 1 of O's 3 kinds (3 Ga at a mean 1.91 Å in the crystal). +3 is never the stable charge. r²SCAN's rests on an extended curve.", "HSE06": 1.15, "DD-r²SCAN": 1.2, "HISS": 1.24, "r²SCAN": 0.98}, {"member": "Se_O in monoclinic ZrO₂", "note": "It lies on site 2 of O's 2 kinds (3 Zr at a mean 2.09 Å in the crystal). +3 is never the stable charge. Its own record has further notes. In Se_O(+3), Se has left its site. In Se_O(+2), Se has left its site.", "HSE06": 0.99, "DD-r²SCAN": 1.03, "HISS": 1.1, "r²SCAN": 0.87}, {"member": "Se_O in monoclinic HfO₂", "note": "It lies on site 2 of O's 2 kinds (3 Hf at a mean 2.08 Å in the crystal). +3 is never the stable charge. Its own record has further notes. In Se_O(+3), Se has left its site. In Se_O(+2), Se has left its site.", "HSE06": 1.08, "DD-r²SCAN": 1.16, "HISS": 1.24, "r²SCAN": 0.95}], "agreement": {"margin": 0.03, "all methods": {"on_each_member's_sign": {"agree": 3, "disagree": 0}, "on_each_pair's_order": {"agree": 2, "disagree": 0, "too_close_to_tell": 1}}, "DD-r²SCAN against HSE06": {"on_each_member's_sign": {"agree": 3, "disagree": 0}, "on_each_pair's_order": {"agree": 3, "disagree": 0}, "mean_difference": 0.0567, "mean_absolute_difference_as_percent_of_the_mean_size": 5.3, "mean_absolute_difference_in_changes_between_members_as_percent_of_their_mean_size": 25.0}, "HISS against HSE06": {"on_each_member's_sign": {"agree": 3, "disagree": 0}, "on_each_pair's_order": {"agree": 2, "disagree": 0, "too_close_to_tell": 1}, "mean_difference": 0.12, "mean_absolute_difference_as_percent_of_the_mean_size": 11.2, "mean_absolute_difference_in_changes_between_members_as_percent_of_their_mean_size": 43.7}, "r²SCAN against HSE06": {"on_each_member's_sign": {"agree": 3, "disagree": 0}, "on_each_pair's_order": {"agree": 2, "disagree": 0, "too_close_to_tell": 1}, "mean_difference": -0.14, "mean_absolute_difference_as_percent_of_the_mean_size": 13.0, "mean_absolute_difference_in_changes_between_members_as_percent_of_their_mean_size": 31.2}}}, {"quantity": "the classical barrier to capturing an electron, in eV, where the level is in the gap and the curves give one under 2.5", "methods_and_checks": ["DFT, in supercells of 120 to 224 sites, with the screened hybrid HSE06, r²SCAN with 1/ε∞ of exact exchange (DD-r²SCAN), the middle-range hybrid HISS and plain r²SCAN. Each has its own band edges and its own curves, along the line between the two charges' minima. A small v is a vacancy. These missed their lab check: half of 16 in HSE06 were 0.12 to 2.3 eV where the measured activation energy is under 0.09, so a high one doesn't show that the real capture is slow."], "members": [{"member": "Se_O in β-Ga₂O₃", "note": "It lies on site 1 of O's 3 kinds (3 Ga at a mean 1.91 Å in the crystal). +3 is never the stable charge."}, {"member": "Se_O in monoclinic ZrO₂", "note": "It lies on site 2 of O's 2 kinds (3 Zr at a mean 2.09 Å in the crystal). +3 is never the stable charge. Its own record has further notes. In Se_O(+3), Se has left its site. In Se_O(+2), Se has left its site."}, {"member": "Se_O in monoclinic HfO₂", "note": "It lies on site 2 of O's 2 kinds (3 Hf at a mean 2.08 Å in the crystal). +3 is never the stable charge. Its own record has further notes. In Se_O(+3), Se has left its site. In Se_O(+2), Se has left its site. HSE06's is over 2.5."}]}, {"quantity": "the classical barrier to capturing a hole, in eV, where the level is in the gap and the curves give one under 2.5", "methods_and_checks": ["DFT, in supercells of 120 to 224 sites, with the screened hybrid HSE06, r²SCAN with 1/ε∞ of exact exchange (DD-r²SCAN), the middle-range hybrid HISS and plain r²SCAN. Each has its own band edges and its own curves, along the line between the two charges' minima. A small v is a vacancy. These missed their lab check: half of 16 in HSE06 were 0.12 to 2.3 eV where the measured activation energy is under 0.09, so a high one doesn't show that the real capture is slow."], "members": [{"member": "Se_O in β-Ga₂O₃", "note": "It lies on site 1 of O's 3 kinds (3 Ga at a mean 1.91 Å in the crystal). +3 is never the stable charge.", "HSE06": 0.02, "DD-r²SCAN": 0.02, "HISS": 0.0}, {"member": "Se_O in monoclinic ZrO₂", "note": "It lies on site 2 of O's 2 kinds (3 Zr at a mean 2.09 Å in the crystal). +3 is never the stable charge. Its own record has further notes. In Se_O(+3), Se has left its site. In Se_O(+2), Se has left its site.", "HSE06": 0.06, "r²SCAN": 0.0}, {"member": "Se_O in monoclinic HfO₂", "note": "It lies on site 2 of O's 2 kinds (3 Hf at a mean 2.08 Å in the crystal). +3 is never the stable charge. Its own record has further notes. In Se_O(+3), Se has left its site. In Se_O(+2), Se has left its site.", "HSE06": 0.01, "DD-r²SCAN": 0.07, "HISS": 0.05, "r²SCAN": 0.04}]}]}